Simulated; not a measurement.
{"formula": "MgRhGa", "space_group": "P-6m2", "property": "orbital make-up of the electronic states", "method": {"name": "r²SCAN, with Löwdin's projections of the states", "program": "our DFT code", "known_error": "In our tests on 61 crystals, our DFT code and VASP agreed within 0.05 eV on a centre and 1 point on a share nine times in ten, but another choice of orbitals often changes a share by 10 to 60% of itself, and typically moves a centre by 0.1 eV, or by 0.3 for an early metal's d and 0.7 for a metal's p."}, "notes": ["Our DFT code projects the states on free atoms' orbitals, made orthogonal by Löwdin's method, and our own script averages over energy, so counts and shares are approximate.", "A shell's centre is the mean energy of the middle 80% of its filled states, over all its element's atoms, and its marks are the means around their 10% and 90% points. Its count includes its share of the bonds, so a formally empty shell has one too.", "Energies are from the Fermi level, and states are counted down to −12 eV, or −17 for Ga 4s and Ga 4p. A shell may have gaps between its marks, so its centre is a mean and needn't be a level. Weight in a distant band can pull a mark far out, and the centre too.", "Densities of states are of both spins, and are converged to about 5%, except beside narrow peaks and in dips. Those at the Fermi level are averaged over about 0.1 eV, so beside a steep edge they take in its tail.", "The rest of the states lies in shells that aren't named, such as most elements' outer s, or in no orbital, as between the atoms. Most metals' empty p shells aren't projected on, so their neighbours' counts and shares take in part of that weight."], "structure": {"cell": {"a": 4.25, "c": 3.03}, "sites": [["Mg", "1a", 0, 0, 0], ["Rh", "1d", "1/3", "2/3", 0.5], ["Ga", "1f", "2/3", "1/3", 0.5]], "relaxed_in": "r²SCAN", "starting_structure": "a calculated one from the Alexandria database"}, "values": {"filled_shells": {"Rh 4d": {"electrons_per_atom": 8.6, "centre_eV": -2.37, "lower_mark_eV": -4.1, "upper_mark_eV": -1.1}, "Ga 4s": {"electrons_per_atom": 1.3, "centre_eV": -6.74, "lower_mark_eV": -8.8, "upper_mark_eV": -2.0}, "Ga 4p": {"electrons_per_atom": 2.5, "centre_eV": -3.37, "lower_mark_eV": -6.4, "upper_mark_eV": -0.7}}, "states_at_the_fermi_level_per_eV_per_atom": 0.31, "mean_states_per_eV_per_atom_in_ranges_from_the_fermi_level": {"−1.5 to 0 eV": 0.62, "−0.3 to 0 eV": 0.33, "0 to 0.3 eV": 0.31, "0 to 1.5 eV": 0.31}, "shares_at_the_fermi_level_percent": {"Rh 4d": 43, "Ga 4p": 36, "Ga 4s": 8, "the rest": 13}, "states_at_the_fermi_level_per_eV_per_atom_of_its_element": {"Rh 4d": 0.4, "Ga 4s": 0.078, "Ga 4p": 0.34}}, "ground_state": {"method": "r²SCAN", "program": "our DFT code", "energy_above_hull_meV_per_atom": 64, "magnetic_order": "none"}, "notes_on_the_results": {"notes": ["Within 1.5 eV of the Fermi level the density of states, per eV and atom and averaged over about 0.1 eV, is highest (1.36) at −1.35 eV. Within 1.5 eV of the Fermi level it is lowest (0.27) at +1.15 eV."]}, "run_times": {"this_property": ["Our DFT code, r²SCAN single point with density of states (3 atoms, 1,200 k-points, 7,128-point k-mesh for the density of states): 17 s on 4 vCPUs (AMD EPYC)."]}}